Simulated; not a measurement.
{"formula": "Rb2SnH4", "space_group": "P2_1/m", "property": "effective masses", "method": {"name": "r²SCAN without spin–orbit coupling or phonons, as the bare bands' conductivity masses, averaged over each edge's carriers at 300 K", "program": "The DFT code and BoltzTraP2 26.3.1", "known_error": "In our tests against HSE06 with spin–orbit coupling, r²SCAN's mean masses were 8% off for the electrons of 12 semiconductors and 13% off for the holes of nine, which were mostly too light."}, "notes": ["A carrier's mass is the harmonic mean over directions.", "The distance to the next band is the least at one k-point, among the states within 0.1 eV of the edge.", "Coordinates of k are in the reciprocal axes of the conventional cell.", "The remaining notes are on the crystal's structure and ground state.", "The gap in r²SCAN is typically 20 to 30% too narrow, by our tests."], "values": {"electron_mass_mₑ": 0.99, "electron_masses_by_direction_mₑ": {"at 5° from a": 0.43, "along b": 2.0, "at 5° from the normal to the ab plane": 4.5}, "electron_density_of_states_mass_mₑ": 1.4, "effective_density_of_conduction_states_at_300_K_per_cm3": 4.1e+19, "conduction_bottom_at": "zone-boundary point k = (0, 0, 0.5)", "distance_to_the_next_conduction_band_eV": 0.05, "hole_mass_mₑ": 1.5, "hole_masses_by_direction_mₑ": {"at 26° from [10−1]": 1.2, "along b": 1.6, "at 15° from [101]": 1.7}, "hole_density_of_states_mass_mₑ": 1.5, "effective_density_of_valence_states_at_300_K_per_cm3": 4.4e+19, "valence_top_at": "zone-boundary point k = (0, 0, 0.5)", "distance_to_the_next_valence_band_eV": 0.0}, "structure": {"cell": {"a": 5.026, "b": 5.993, "c": 10.777, "beta": 101.67}, "sites": [["Rb", "2e", 0.081, 0.25, 0.1653], ["Rb", "2e", 0.7677, 0.25, 0.5501], ["Sn", "2e", 0.4283, 0.25, 0.8753], ["H", "2e", 0.2132, 0.25, 0.424], ["H", "2e", 0.7833, 0.25, 0.8661], ["H", "4f", 0.3588, 0.0352, 0.7561]], "relaxed_in": "r²SCAN", "starting_structure": "a calculated one from the Alexandria database"}, "ground_state": {"method": "r²SCAN", "program": "dft", "energy_above_hull_meV_per_atom": 30, "magnetic_order": "none"}, "run_times": {"this_property": ["r²SCAN single point with band energies, 6 runs (14 atoms, 30 k-points): from 9 s (bands at 55 k-points) to 18 s (bands at 320 k-points) on 16 vCPUs (Intel Xeon), summing to 79 s.", "BoltzTraP2, band interpolation and Boltzmann transport (14 atoms, 5 bands, 814 irreducible k-points): 24 s on 4 vCPUs (AMD EPYC).", "Together these used 23 vCPU-minutes."]}}